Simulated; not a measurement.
{"formula": "Cs2PtI4Br2", "space_group": "I4/mmm", "property": "band gap", "method": {"name": "HSE06, without phonons or spin–orbit coupling, but for the values that name the coupling", "program": "dft", "known_error": "In our tests on nine compounds of Pd, Pt or Ir without moments, none an oxide, fluoride or chloride, HSE06 missed the measured gap by 0.3 eV on average, either way."}, "notes": ["The change that spin–orbit coupling makes to the gap is from HSE06 made self-consistent with it.", "Coordinates of k are in the reciprocal axes of the conventional cell."], "values": {"band_gap_eV": 1.06, "gap_type": "indirect", "valence_top_at": "Γ", "conduction_bottom_at": "zone-boundary point k = (0.5, 0.5, 0)", "least_direct_gap_eV": 1.19, "least_direct_gap_at": "zone-boundary point k = (0, 0, 1)", "band_gap_with_spin_orbit_eV": 1.01, "least_direct_gap_with_spin_orbit_eV": 1.24}, "structure": {"cell": {"a": 7.841, "c": 11.176}, "sites": [["Cs", "4d", 0, 0.5, 0.25], ["Pt", "2a", 0, 0, 0], ["I", "8h", 0.2425, 0.2425, 0], ["Br", "4e", 0, 0, 0.2239]], "relaxed_in": "r²SCAN+rVV10", "starting_structure": "a calculated one from the Alexandria database"}, "ground_state": {"method": "r²SCAN+rVV10", "program": "dft", "energy_above_hull_meV_per_atom": 9, "band_gap_eV": 0.47, "band_gap_with_spin_orbit_eV": 0.43, "magnetic_order": "none"}, "notes_on_the_results": {"notes": ["The coupling changes the ground state's gap by at most a third, and on average narrows its direct gaps by under a third of the least one, so the bands are taken not to be inverted by it."]}, "run_times": {"this_property": ["HSE06 single point with band energies, 2 runs (9 atoms, bands at 4 k-points): 11 s (3×3×3 k-mesh) and 23 s (75 k-points) on 16 vCPUs (AMD EPYC).", "HSE06+SOC single point with band energies (9 atoms, 3×3×3 k-mesh, bands at 2 k-points): 65 s on 32 vCPUs (Intel Xeon).", "Together these used 44 vCPU-minutes."]}}